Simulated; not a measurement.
{"formula": "NaCo2As3O10", "space_group": "P-1", "property": "magnetic ground state among collinear orders", "method": {"name": "r²SCAN+U (U = 2.3 eV on Co)", "program": "dft", "known_error": "On oxides and halides with a U in our tests, it told rightly whether a magnet has a net moment or is an antiferromagnet in 158 of 184, missed measured ordered moments by 0.3 μB on average, and gave an order to 10 of 11 that really have none. Its competing phases and elements may have used any of our builds. Put on one zero, their energies agreed within 0.13 meV per atom in nine of ten, but about one magnetic run in fifty ended in another state."}, "notes": ["The moments are spins alone, and a site's is that within a sphere whose radius is about 0.4 of its atom's shortest bond.", "A label such as Co1 counts that element's sites, in the structure's order.", "In our tests on oxides, the gap in r²SCAN with a U missed measured ones by 0.5 eV on average, and was about as often too wide as too narrow."], "caution": "Some of these results are doubtful; see the notes after them.", "values": {"magnetic_order": "antiferromagnetic", "kind_of_order_is_decided_in_this_method": true, "net_moment_μB_per_formula_unit": 0.0, "site_moments_μB": {"Co1": [2.61, -2.61], "Co2": [2.62, -2.62], "O5": [0.05, -0.05]}, "list_of_orders": [{"order": "the ground state's order (spins opposed in none of the Co1–Co1 pairs at 3.11 Å, all of the Co1–Co2 pairs at 3.28 Å, all of the Co2–Co2 pairs at 3.29 Å, none of the Co1–Co2 pairs at 4.55 Å and none at 6.54 Å)", "energy_meV_per_magnetic_atom": -3.6}, {"order": "spins opposed in none of the Co1–Co1 pairs at 3.11 Å, all of the Co1–Co2 pairs at 3.28 Å, all of the Co2–Co2 pairs at 3.29 Å, none of the Co1–Co2 pairs at 4.55 Å and all at 6.54 Å", "energy_meV_per_magnetic_atom": -3.6}, {"order": "spins opposed in none of the Co1–Co1 pairs at 3.11 Å, all of the Co1–Co2 pairs at 3.28 Å, none of the Co2–Co2 pairs at 3.29 Å, none of the Co1–Co2 pairs at 4.55 Å and all at 6.54 Å", "energy_meV_per_magnetic_atom": -3.2}, {"order": "spins opposed in all of the Co1–Co1 pairs at 3.11 Å, all of the Co1–Co2 pairs at 3.28 Å, all of the Co2–Co2 pairs at 3.29 Å, none of the Co1–Co2 pairs at 4.55 Å and none at 6.54 Å", "energy_meV_per_magnetic_atom": -1.8}, {"order": "parallel spins", "energy_meV_per_magnetic_atom": 0}]}, "structure": {"cell": {"a": 6.79, "b": 7.84, "c": 8.736, "alpha": 108.25, "beta": 108.26, "gamma": 100.17}, "sites": [["Na", "2i", 0.2452, 0.2019, 0.0514], ["Co", "2i", 0.0482, 0.851, 0.362], ["Co", "2i", 0.395, 0.67, 0.5616], ["As", "2i", 0.0415, 0.2435, 0.3294], ["As", "2i", 0.2653, 0.5729, 0.8792], ["As", "2i", 0.488, 0.1243, 0.7099], ["O", "2i", 0.0111, 0.0171, 0.2224], ["O", "2i", 0.0702, 0.698, 0.5224], ["O", "2i", 0.1024, 0.7189, 0.8599], ["O", "2i", 0.1251, 0.3768, 0.8761], ["O", "2i", 0.2297, 0.1006, 0.5863], ["O", "2i", 0.294, 0.384, 0.3922], ["O", "2i", 0.341, 0.7871, 0.3691], ["O", "2i", 0.4069, 0.5699, 0.7565], ["O", "2i", 0.4713, 0.7037, 0.0874], ["O", "2i", 0.4734, 0.0623, 0.2471]], "relaxed_in": "r²SCAN+U (U = 2.3 eV on Co)", "starting_structure": "a measured one from the Crystallography Open Database"}, "ground_state": {"method": "r²SCAN+U", "program": "dft", "energy_above_hull_meV_per_atom": 3}, "notes_on_the_results": {"notes": ["By their coarse meshes of k-points, the list's energies can be several meV off.", "Spins are parallel out to 3.11 Å, and opposed in all of the Co1–Co2 pairs at 3.28 Å and in all of the Co2–Co2 pairs at 3.29 Å. The spins form alternating (100) layers, 1.3 to 2.4 Å apart.", "This is the lowest state found from 35 collinear starts. The list's distances and energies, per Co, are from rougher runs with fewer k-points, on the structure relaxed from parallel spins. With the full k-points, and relaxed only where that promised a gain, this state lies 3.5 meV per Co below parallel spins. Relaxing this order promised next to no gain, so its structure is the one to which the parallel start relaxed. The list leaves out further states, from −3.1 up.", "The electrons with a U may settle in several states, and this is the lowest that a search found in this cell."]}}